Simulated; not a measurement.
{"formula": "Rb4B9Se9", "space_group": "P-1", "property": "Bader charges", "method": {"name": "r²SCAN, with Bader's analysis of the density", "program": "our DFT code", "known_error": "In our tests on over 100 crystals, our DFT code's and VASP's mean charges of an element differed by 0.01 e in the median, and by about 0.3 e at most, in perchlorates, where our DFT code's match a calculation with all the electrons."}, "notes": ["Sites are numbered by element in the order of the structure's list, and are given only where an element's atoms differ by 0.05 e or more.", "A Bader charge is not an oxidation state: in a salt it's usually smaller, and in an alloy it also counts how the atoms share the space.", "Our own script averages the atoms' charges, and gives any maximum of the density on a bond between two like atoms of a non-metal or metalloid to those atoms.", "The remaining notes are on the crystal's structure and ground state.", "The gap in r²SCAN is typically 20 to 30% too narrow, by our tests."], "structure": {"cell": {"a": 10.497, "b": 10.639, "c": 11.035, "alpha": 91.17, "beta": 104.54, "gamma": 109.55}, "sites": [["Rb", "2i", 0.1129, 0.3743, 0.1325], ["Rb", "2i", 0.1387, 0.0033, 0.3661], ["Rb", "2i", 0.2521, 0.63, 0.4751], ["Rb", "2i", 0.3277, 0.3845, 0.7474], ["B", "2i", 0.1357, 0.8206, 0.6853], ["B", "2i", 0.165, 0.76, 0.143], ["B", "2i", 0.3373, 0.9673, 0.0167], ["B", "2i", 0.3737, 0.8617, 0.9147], ["B", "2i", 0.3793, 0.0242, 0.8765], ["B", "2i", 0.4231, 0.2574, 0.254], ["B", "2i", 0.4398, 0.8687, 0.0806], ["B", "2i", 0.4519, 0.1347, 0.0202], ["B", "2i", 0.4891, 0.0377, 0.1444], ["Se", "2i", 0.0147, 0.6504, 0.2035], ["Se", "2i", 0.0231, 0.2594, 0.4559], ["Se", "2i", 0.1486, 0.9123, 0.0494], ["Se", "2i", 0.2174, 0.7104, 0.7997], ["Se", "2i", 0.2253, 0.0195, 0.7238], ["Se", "2i", 0.3426, 0.7218, 0.1716], ["Se", "2i", 0.4024, 0.376, 0.3722], ["Se", "2i", 0.4035, 0.29, 0.0742], ["Se", "2i", 0.472, 0.1001, 0.3092]], "relaxed_in": "r²SCAN", "starting_structure": "a measured one from the Crystallography Open Database"}, "values": {"mean_charges_e": {"Rb": 0.84, "B": 0.48, "Se": -0.85}, "charges_of_unlike_sites_e": {"B1": 0.94, "B2": 0.92, "B3": 0.27, "B4": 0.26, "B5": 0.25, "B6": 0.91, "B7": 0.25, "B8": 0.25, "B9": 0.27, "Se1": -0.98, "Se2": -1.01, "Se3": -0.74, "Se4": -0.75, "Se5": -0.82, "Se6": -0.82, "Se7": -0.96, "Se8": -0.83, "Se9": -0.77}, "mean_basin_volumes_Å3": {"Rb": 30.9, "B": 7.4, "Se": 39.1}}, "ground_state": {"method": "r²SCAN", "program": "our DFT code", "energy_above_hull_meV_per_atom": 0, "magnetic_order": "none"}, "notes_on_the_results": {"notes": ["The basins leave out 3% of the cell, where the density is under 0.001 electrons per bohr³."]}, "run_times": {"this_property": ["Our DFT code, r²SCAN single point with Bader charges (44 atoms, 36 k-points): 46 s on 16 vCPUs (AMD EPYC)."]}}